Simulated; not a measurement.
{"material": "Fm-3m YB₁₂(111) on Fd-3m LaNi₂(111)", "family": "joints between two conductors", "design": {"substrate": "LaNi2", "film": "YB12", "fit": 1}, "method": "One abrupt interface between two stoichiometric slabs in vacuum, at 0 K, with the film strained to the substrate. Indices are on the axes of each space group's standard setting. Each crystal was relaxed beforehand in r²SCAN+rVV10 in VASP. The learned potential PET-MAD ranked its faces and endings, and with D3 chose the arrangement, and but for magnetic metals and some other magnets set the film's thinning and inner displacements and each slab's far face, which DFT holds as they are. r²SCAN+rVV10 in our DFT code (PAW, 480 eV, dipole correction) relaxed up to 6 Å on each side of the interface, and the same atoms of each slab alone, for up to three pairs of endings. The values are those of the pair with the highest work of separation less the cost of its two cuts, which is the potential's less what the bare slabs gain in DFT.", "check_against_measurements": {"summary": "The works were compared with published values for 30 pairs. The 6 pairs of solid elements, whose values rest on estimated surface energies, were 0.27 J/m² off (root mean square), but the 24 of a metal on a carbide, nitride or boride, mostly measured as liquid drops and then raised by 28% (the median by which the solid metals' calculated surface energies exceed their liquids' measured surface tensions), were 1.3 J/m² too high on average, and their differences hardly beat predicting none (1.15 against 1.26 J/m²). The work functions of 41 faces, nearly all of elements, were 0.31 eV off, and 0.11 eV too low on average. Works between other compounds, and the distance, are unchecked. About a fifth of the library was added after this comparison: most of its magnets, ordered alloys and semimetals, every crystal of over 24 atoms, and those with Pr, Nd or a noble gas.", "properties": {"work of separation": {"bar": "missed, with an error in a change of 1.18 J/m², against a bar of 0.45 and 1.44 for predicting no change", "least_change_taken_as_resolved": "1.45 J/m²"}, "contact potential": {"bar": "missed, with an error in a change of 0.41 eV, against a bar of 0.30 and 0.82 for predicting no change", "least_change_taken_as_resolved": "0.45 eV"}}}, "warnings": ["Nothing tests how far the two crystals would react in time, or whether this interface could be grown. Other faces, endings or oxygen contents can give very different values."], "substrate": {"formula": "LaNi2", "space_group": "Fd-3m", "lattice_lengths_A": [7.277, 7.277, 7.277], "face": "(111)", "cells_in_the_ending": 1, "outer_planes_before_relaxing": "Ni, La at 0.5 Å, Ni₃ at 2.1 Å", "on_the_relaxed_bare_face": "each element's outermost atom lies at a depth of 0.0 Å for La and 0.2 Å for Ni", "bare_work_function_eV": 3.41}, "film": {"formula": "YB12", "space_group": "Fm-3m", "lattice_lengths_A": [7.488, 7.488, 7.488], "face": "(111)", "cells_in_the_ending": 1, "outer_planes_before_relaxing": "B₆, B₃ at 1.5 Å, Y at 2.2 Å, B₃ at 2.9 Å", "on_the_relaxed_bare_face": "each element's outermost atom lies at a depth of 0.0 Å for B and 2.5 Å for Y", "note": "The lattice lengths are the unstrained crystal's, and the bare levels the strained film's.", "bare_work_function_eV": 6.11}, "fit": "1 cell of YB₁₂(111) on 1 of LaNi₂(111), with [1-10] along [10-1], in 22.9 Å² and 57 atoms; the film is strained by −2.8% and −2.8% in the plane and +0.3% along its normal", "values": {"work_of_separation_J_per_m2": 4.71, "shortest_distance_across_A": 2.19, "contact_potential_eV": 2.71}, "standard_errors": {}, "definitions": {"work_of_separation_J_per_m2": "The energy to part the interface into two relaxed slabs, with the film still strained.", "shortest_distance_across_A": "The shortest distance between an atom of the substrate and one of the film.", "contact_potential_eV": "The film's work function less the substrate's, on the bare faces that join."}, "search": ["the learned potential PET-MAD, with D3's dispersion, relaxed 64 placings of 4 pairs of endings, and has a work of separation of 4.78 J/m² for this one", "LaNi₂ ends, before relaxing and in one cell of its face, in Ni, La at 0.5 Å, Ni₃ at 2.1 Å", "YB₁₂ ends, before relaxing and in one cell of its face, in B₆, B₃ at 1.5 Å, Y at 2.2 Å, B₃ at 2.9 Å"], "other_endings": ["in the same DFT with YB₁₂ ending in B₃, Y at 0.7 Å, B₃ at 1.4 Å, B₆ at 2.9 Å, which ranks 1.24 J/m² behind: contact potential +1.40 eV and work of separation 3.50 J/m², with a bare work function of 4.81 eV for YB₁₂ and B–Ni nearest across (its joined cell's furthest atom, of Ni, moved 0.28 Å)"], "bonding": "shortest distance across 2.19 Å (B–Ni, the film's atom first); contacts within 1.17 times their covalent radii and 0.7 Å of both atoms' shortest: B–Ni 26.2 per nm² at 2.19–2.20 Å, B–La 26.2 per nm² at 2.68–2.69 Å", "structure": {"cell_A": [[5.145, 0.0, 0.0], [-2.573, 4.456, 0.0], [0.0, 0.0, 38.4]], "symbols": "La Ni Ni Ni La Ni La Ni Ni Ni La Ni La Ni Ni Ni La Ni B B B Y B B B B B B B B B B B B Y B B B B B B B B B B B B Y B B B B B B B B B", "substrate_atoms": 18, "positions_from_the_learned_potential_A": [[0.01, 0.01, 6.76], [1.28, 2.24, 8.28], [-1.26, 2.24, 8.28], [0.01, 4.44, 8.28], [-2.57, 4.45, 9.87], [0.0, 2.97, 10.38], [2.57, 1.48, 10.88], [-1.29, 3.71, 12.44], [1.29, 3.71, 12.44], [0.0, 1.49, 12.44], [2.58, 1.47, 14.03], [2.57, 4.45, 14.5], [0.0, 2.96, 15.07], [3.84, 0.75, 16.56], [1.27, 0.74, 16.56], [2.56, 2.97, 16.56], [-0.01, 2.97, 18.21], [2.54, 1.49, 18.87], [3.36, 1.94, 31.64], [1.78, 1.94, 31.64], [2.57, 0.57, 31.64], [2.57, 4.45, 31.1], [-0.86, 2.47, 30.37], [0.85, 2.48, 30.37], [-0.01, 3.95, 30.38], [3.44, 0.01, 28.92], [4.27, 1.45, 28.92], [1.69, 0.01, 28.92], [0.86, 1.45, 28.92], [3.4, 2.96, 28.92], [1.74, 2.96, 28.91], [0.87, 3.47, 27.46], [-0.88, 3.47, 27.47], [-0.0, 1.95, 27.47], [2.57, 1.48, 26.77], [1.69, 3.94, 26.06], [-1.7, 3.94, 26.06], [-0.0, 1.0, 26.06], [0.86, 1.5, 24.6], [1.7, 2.94, 24.6], [4.27, 1.49, 24.6], [3.44, 2.94, 24.6], [0.83, 4.44, 24.6], [-0.84, 4.45, 24.6], [0.87, 0.5, 23.14], [4.27, 0.5, 23.15], [2.58, 3.44, 23.15], [-0.01, 2.96, 22.41], [1.7, 0.96, 21.73], [3.45, 0.97, 21.76], [2.58, 2.5, 21.73], [3.35, 3.01, 20.18], [1.64, 0.03, 20.19], [1.69, 2.99, 20.25], [3.4, 0.03, 20.25], [0.82, 1.47, 20.24], [4.23, 1.48, 20.25]], "relaxed_positions_A": [[0.01, 0.01, 6.76], [1.28, 2.24, 8.28], [-1.26, 2.24, 8.28], [0.01, 4.44, 8.28], [-2.57, 4.45, 9.87], [0.0, 2.97, 10.38], [2.57, 1.48, 10.88], [-1.29, 3.71, 12.44], [1.29, 3.71, 12.44], [0.0, 1.49, 12.44], [2.57, 1.49, 14.06], [2.57, 4.46, 14.52], [-0.01, 2.98, 15.04], [3.86, 0.74, 16.57], [1.28, 0.74, 16.58], [2.57, 2.97, 16.58], [-0.01, 2.97, 18.19], [2.57, 1.48, 18.86], [3.36, 1.95, 31.68], [1.77, 1.95, 31.68], [2.56, 0.58, 31.68], [2.56, 4.46, 31.13], [-0.87, 2.48, 30.41], [0.84, 2.49, 30.41], [-0.02, 3.96, 30.42], [3.43, 0.02, 28.96], [4.26, 1.46, 28.96], [1.68, 0.02, 28.96], [0.85, 1.46, 28.96], [3.39, 2.97, 28.96], [1.73, 2.97, 28.95], [0.86, 3.48, 27.5], [-0.89, 3.48, 27.51], [-0.01, 1.96, 27.51], [2.56, 1.48, 26.81], [1.68, 3.95, 26.1], [-1.71, 3.95, 26.1], [-0.01, 1.01, 26.1], [0.85, 1.51, 24.64], [1.69, 2.95, 24.64], [4.26, 1.5, 24.64], [3.43, 2.95, 24.64], [0.82, 4.45, 24.64], [-0.85, 4.46, 24.64], [0.86, 0.51, 23.18], [4.26, 0.5, 23.18], [2.57, 3.44, 23.18], [-0.01, 2.97, 22.43], [1.68, 0.98, 21.76], [3.44, 0.98, 21.77], [2.57, 2.5, 21.77], [3.39, 2.98, 20.23], [1.68, 0.01, 20.23], [1.72, 2.98, 20.24], [3.44, 0.01, 20.24], [0.84, 1.46, 20.23], [4.27, 1.46, 20.23]], "largest_force_eV_per_A": 0.075}, "run_times": ["structure search with the learned potential PET-MAD and D3 (57 atoms): 166 s on 16 vCPUs (AMD EPYC).", "r²SCAN+rVV10 relaxation of a slab in our DFT code, 3 runs (18 to 57 atoms): 69 to 466 s each on 16 vCPUs (AMD EPYC, Intel Xeon).", "r²SCAN+rVV10 single point of a slab in our DFT code, 3 runs (18 to 57 atoms): 61 to 368 s each on 16 vCPUs (AMD EPYC, Intel Xeon).", "r²SCAN+rVV10 relaxation of a slab in our DFT code, 2 runs (39 atoms): 59 to 61 s each on 16 vCPUs (Intel Xeon).", "r²SCAN+rVV10 single point of a slab in our DFT code, 2 runs (39 atoms): 41 to 46 s each on 16 vCPUs (Intel Xeon)."]}